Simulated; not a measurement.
{"formula": "Cs3Li2UBr9", "space_group": "P-3m1", "property": "effective masses", "method": {"name": "r²SCAN+U without spin–orbit coupling or phonons, as the bare bands' conductivity masses, averaged over each edge's carriers at 300 K", "program": "The DFT code and BoltzTraP2 26.3.1"}, "notes": ["A carrier's mass is the harmonic mean over directions.", "The distance to the next band is the least at one k-point, among the states within 0.1 eV of the edge.", "A density-of-states mass is that of one band with both spins which would hold as many carriers.", "The moments are held in their order, which a real crystal may have lost at 300 K. Another order, even of nearly the same energy, can halve or double a heavy mass.", "These masses can depend strongly on the U, and with the same U two codes differed by a quarter in one of our tests. Real carriers in such a crystal may hop as small polarons, which are left out.", "In reality an actinide's 5f bands are much changed by spin–orbit coupling and by correlation, which are left out, so the figures for any edge that is made of them are only a rough guide.", "The remaining notes are on the crystal's structure and ground state.", "The ground state's moments on uranium are the spins alone, without the orbital moments that spin–orbit coupling brings. The real moments on uranium, and their order, may be quite different, or they may vanish.", "In our tests on UO₂, CeO₂ and CeF₃, the gap in r²SCAN+U was about 1 to 3 eV too narrow (against the measured gaps in Chen and Kaltsoyannis, J. Phys. Chem. C 126, 11426, 2022; Lukens et al., Chemical Science, 2023; and Itoh et al., Journal of Luminescence, 2009).", "With spin–orbit coupling a gap in r²SCAN+U is usually too narrow, so it needn't be nearer the real one than the gap without.", "r²SCAN+U can choose the wrong magnetic order, or give one to a crystal that really has none."], "caution": "Some of these results are doubtful; see the notes after them.", "values": {"electron_mass_mₑ": 8.3, "electron_masses_by_direction_mₑ": {"in the ab plane": 6.4, "along c": 21}, "electron_density_of_states_mass_mₑ": 6.1, "effective_density_of_conduction_states_at_300_K_per_cm3": 3.8e+20, "conduction_bottom_at": "M", "distance_to_the_next_conduction_band_of_its_spin_eV": 0.0, "distance_to_the_conduction_bottom_of_the_other_spin_eV": 1.02, "hole_mass_mₑ": 4.9, "hole_masses_by_direction_mₑ": {"in the ab plane": 3.9, "along c": 11}, "hole_density_of_states_mass_mₑ": 2.1, "effective_density_of_valence_states_at_300_K_per_cm3": 7.7e+19, "valence_top_at": "Γ", "distance_to_the_next_valence_band_of_its_spin_eV": 0.05, "distance_to_the_valence_top_of_the_other_spin_eV": 0.16}, "structure": {"cell": {"a": 7.866, "c": 9.86}, "sites": [["Cs", "1a", 0, 0, 0], ["Cs", "2d", "1/3", "2/3", 0.3034], ["Li", "2d", "1/3", "2/3", 0.8981], ["U", "1b", 0, 0, 0.5], ["Br", "3e", 0.5, 0, 0], ["Br", "6i", 0.1666, 0.8334, 0.6635]], "relaxed_in": "r²SCAN+U (U = 1 eV on uranium)", "starting_structure": "a calculated one from the Alexandria database"}, "ground_state": {"method": "r²SCAN+U", "program": "dft", "energy_above_hull_meV_per_atom": 16, "magnetic_order": "ferromagnetic", "kind_of_order_is_decided_in_this_method": false}, "notes_on_the_results": {"notes": ["The gap of these bands, 1.65 eV, is well under HSE06's, 2.94, so their edges may be other states than the real ones, or have other shapes.", "The remaining notes are on the crystal's structure and ground state.", "The magnetic order is undecided, since the lowest states are too close to rank with confidence. The spins lie 7.9 Å or more apart and hardly couple, so they would be paramagnetic at all but the lowest temperatures.", "The gap depends on the order: in r²SCAN+U and on the same k-points, another state, with opposed spins and no net moment, has a gap that is 0.09 eV wider."], "on_the_method": {"known_error": "We have no test on magnets or on bands as narrow as its electrons' and holes', whose masses depend strongly on the functional and the U, and whose real carriers often hop as small polarons."}}, "run_times": {"this_property": ["r²SCAN+U single point with band energies, 4 runs (15 atoms, 144 k-points, spin-polarised): from 50 s (bands at 20 k-points) to 2.6 min (bands at 320 k-points) on 16 vCPUs (Intel Xeon), summing to 6.0 min.", "BoltzTraP2, band interpolation and Boltzmann transport (15 atoms, 10 bands, 117 irreducible k-points): 3 s on 4 vCPUs (AMD EPYC).", "Together these used 96 vCPU-minutes."]}}